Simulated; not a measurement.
{"subject": "a clean grain boundary", "material": "Ag (fcc)", "boundary": "Σ33 (225)[1-10] symmetric tilt boundary", "method": "Plane-wave PAW DFT in our DFT code, at 0 K, without vibrations or spin–orbit coupling. The cell is a periodic bicrystal of 72 atoms, with two equivalent boundaries about 13 Å apart. r²SCAN relaxed its atoms (to 0.01 eV/Å, from a shaken start in place of the program's test for saddles) and its third vector, with the other two held at r²SCAN's bulk lattice. The boundary's energy is the bicrystal's excess over the perfect crystal, on the same k-points in the plane. The work of separation is the energy to part one boundary into two faces in the same repeat, so it has no plastic work and no larger reconstruction. The faces are as the cut leaves them, and may keep part of the boundary. r²SCAN relaxed the faces on a coarser mesh, and their energy is on the bicrystal's. The values in PBEsol and RPBE are single points on r²SCAN's structures, scaled evenly to each method's own bulk volume. The bicrystal's mesh has 96 k-points, a Gaussian smearing of 0.15 eV is extrapolated to none, and the smooth cutoff's middle is 450 eV in r²SCAN, 450 eV in PBEsol and 450 eV in RPBE. The search for lower electronic states was on for these energies.", "search": "Potentials only proposed the structures. 5,905 trials, many with annealing, varied the grains' slide and the boundary's number of atoms, in repeats of up to 2 coincidence cells. Most ran on the learned potential NEP89, and the learned potential PET-MAD ranked the best. The first two searches, which were independent, did not end on the same energy. r²SCAN relaxed 5 candidates, and this is the lowest that ended soundly, or the simplest within 0.003 J/m² plus 0.7% of it. The cut is the weakest that the potential found among 65 flat and wavy ones, with the two weakest compared in r²SCAN.", "lab_check": "This sort missed its lab check, of clean boundaries in metals. The median of three of our higher-energy boundaries stood for a polycrystal. The energies were measured hot, and ours are at 0 K. Works of separation are unchecked.", "our_tests": "These are of samples from all our crystals. Of 62 boundaries searched again, about three times as long and from other seeds, 4 fell by 3 to 5% in energy and no other by over 1%. In 30, grains 1.7 times as thick changed the energy by 1.3% on average (at most 6.5%), and the excess volume by 0.03 Å (10% of its mean). Relaxing 13 again, with no symmetry and the program's own tolerances and test for saddles, left 12 within 0.5%, while one grain of the other transformed. On six, VASP's r²SCAN was within 3% of our DFT code's in the work of separation, and in the energy within 4%, or 0.003 J/m² for a twin of 0.02.", "doubts": ["Some of these results are doubtful; see the notes after them."], "geometry": {"relation": "The upper grain is the lower one turned by 180° about the boundary's normal.", "disorientation_deg": 59.0, "lower_grain's_directions": {"x": "[1-10]", "y": "[55-4]"}, "r²SCAN_lattice_constants_A": [4.105, 4.105, 4.105], "in_series": ["symmetric tilt about [1-10], at 59.0° (the tilt angle, which is 0° on (001))"]}, "boundary_energy_J_m2": {"r²SCAN": 0.387, "PBEsol": 0.462, "RPBE": 0.309}, "work_of_separation_J_m2": {"r²SCAN": 1.77, "PBEsol": 1.94, "RPBE": 1.04}, "agreement": "The methods agree on the sign of the boundary's energy, and span 40% of r²SCAN's value. The methods agree on the sign of the work of separation, and span 51% of r²SCAN's value.", "r²SCAN_plain_faces": {"about": "r²SCAN relaxed the perfect crystal's slab, 14 Å thick or more and in its smallest repeat, at the flat cut on this plane that the potential found weakest. Where the grains' planes differ, it's the mean of their two slabs. The work to those faces is the work of that cleaving less the boundary's energy.", "work_of_cleaving_the_perfect_crystal_J_m2": 2.12, "work_of_separation_to_those_faces_J_m2": 1.74}, "r²SCAN_form": {"about": "A bond joins atoms within 3.5 Å. An atom is disturbed if its nearest shells, of twelve or more atoms, lie, as a root mean square, over a tenth of the shortest bond from their places in either grain. A hole's radius is the distance from its middle to the nearest nucleus. Counts are for one boundary.", "excess_volume_A3_per_A2": 0.2, "repeat_in_coincidence_cells": 1, "repeat's_area_A2": 48.4, "the_boundary's_plane_is": "no mirror or glide plane", "disturbed_atoms_per_nm2": 33.1, "net_bonds_missing_per_nm2": 6.2, "bonds_cut_in_separation_per_nm2": 43.4, "shortest_distances_A": {"bicrystal": {"Ag–Ag": 2.67}, "bulk": {"Ag–Ag": 2.9}}, "roomiest_hole's_radius_A": {"bicrystal": 2.21, "bulk": 2.05}}, "r²SCAN_sites": {"about": "The 12 most disturbed of the boundary's unlike sites, and then the bulk's.", "columns": ["element", "height_over_the_boundary_A", "in_each_repeat", "bonds", "shortest_bond_A", "mean_bond_A", "voronoi_volume_A3", "bader_charge_e"], "rows": [["Ag", -0.4, 1, 11, 2.77, 2.87, 17.5, -0.01], ["Ag", -1.4, 1, 11, 2.8, 2.9, 18.0, 0.0], ["Ag", -2.67, 1, 12, 2.75, 2.88, 16.6, -0.02], ["Ag", -1.55, 1, 11, 2.67, 2.88, 17.6, 0.0], ["Ag", 3.95, 1, 11, 2.8, 2.9, 18.1, -0.01], ["Ag", 1.48, 1, 11, 2.76, 2.91, 18.1, 0.0], ["Ag", 2.62, 1, 11, 2.78, 2.9, 18.1, 0.0], ["Ag", 1.12, 1, 11, 2.78, 2.92, 18.2, 0.0], ["Ag", 1.1, 1, 11, 2.67, 2.89, 17.7, 0.0], ["Ag", -0.16, 1, 11, 2.76, 2.9, 18.0, 0.0], ["Ag", 0.22, 1, 13, 2.9, 3.0, 18.3, 0.01], ["Ag", -2.64, 1, 12, 2.8, 2.97, 18.2, 0.01], ["Ag", "bulk", null, 12, 2.9, 2.9, 17.3, 0.0]]}, "r²SCAN_other_forms": [{"repeat_in_coincidence_cells": 1, "boundary_energy_J_m2": 0.389, "excess_volume_A3_per_A2": 0.23}], "r²SCAN_structure": {"about": "The relaxed bicrystal, in Cartesian Å. One boundary lies at z = 13.06, and the other at about 0.", "cell": [[2.903, 0.0, 0.0], [0.0, 16.675, 0.0], [0.0, 0.0, 26.127]], "atoms": ["Ag 0.73 11.14 0.01", "Ag 0.73 3.80 0.22", "Ag 2.18 8.71 1.10", "Ag 2.18 13.51 1.12", "Ag 2.18 1.54 1.48", "Ag 0.73 6.31 1.97", "Ag 0.73 15.80 2.48", "Ag 2.18 11.16 2.62", "Ag 2.18 3.99 2.85", "Ag 0.73 8.84 3.47", "Ag 2.18 13.68 3.95", "Ag 0.73 1.69 3.99", "Ag 2.18 6.49 4.37", "Ag 0.73 11.47 5.18", "Ag 2.18 16.19 5.19", "Ag 0.73 4.22 5.39", "Ag 2.18 9.09 5.80", "Ag 0.73 14.01 6.51", "Ag 2.18 2.03 6.57", "Ag 0.73 6.78 6.77", "Ag 2.18 11.83 7.79", "Ag 0.73 16.55 7.80", "Ag 2.18 4.56 7.93", "Ag 0.73 9.40 8.10", "Ag 2.18 14.39 9.08", "Ag 0.73 2.42 9.14", "Ag 2.18 7.14 9.16", "Ag 2.18 0.26 10.37", "Ag 2.18 9.84 10.39", "Ag 0.73 12.29 10.42", "Ag 0.73 5.00 10.48", "Ag 0.73 7.63 11.52", "Ag 0.73 14.80 11.66", "Ag 2.18 2.87 11.68", "Ag 0.73 10.45 12.67", "Ag 0.73 0.69 12.90", "Ag 2.18 5.54 13.07", "Ag 2.18 12.88 13.29", "Ag 0.73 7.96 14.16", "Ag 0.73 3.17 14.18", "Ag 0.73 15.14 14.54", "Ag 2.18 10.36 15.03", "Ag 2.18 0.87 15.55", "Ag 0.73 5.51 15.68", "Ag 0.73 12.69 15.91", "Ag 2.18 7.84 16.53", "Ag 0.73 3.00 17.02", "Ag 2.18 14.98 17.06", "Ag 0.73 10.18 17.43", "Ag 2.18 5.20 18.24", "Ag 0.73 0.49 18.25", "Ag 2.18 12.46 18.45", "Ag 0.73 7.58 18.86", "Ag 2.18 2.67 19.57", "Ag 0.73 14.65 19.63", "Ag 2.18 9.90 19.83", "Ag 0.73 4.84 20.85", "Ag 2.18 0.13 20.86", "Ag 0.73 12.11 20.99", "Ag 2.18 7.27 21.16", "Ag 0.73 2.28 22.14", "Ag 2.18 14.26 22.20", "Ag 0.73 9.53 22.22", "Ag 0.73 16.41 23.44", "Ag 0.73 6.84 23.45", "Ag 2.18 4.39 23.49", "Ag 2.18 11.67 23.54", "Ag 2.18 9.04 24.58", "Ag 2.18 1.87 24.73", "Ag 0.73 13.81 24.74", "Ag 2.18 6.23 25.73", "Ag 2.18 15.99 25.96"]}, "notes_on_the_results": {"doubts": ["Few or none of the search's random starts led straight to this form, so a lower one may well exist.", "A lower candidate was set aside, since its grains had distorted to their middles or its relaxation hadn't ended.", "With all its atoms free, the cleaved cell's thin grains or its second boundary changed, and r²SCAN's work of separation was 1.62 J/m². So the half of it around that boundary was held, which can leave the work a few per cent high.", "On the final mesh the cleaved cell has a force of 0.6 eV/Å left, counting its held atoms.", "The grains are distorted even in their middles (an atom's neighbours lie up to 0.28 Å from their places), so the two boundaries interact. ", "Its other forms may differ from it only in their grains' thickness."]}, "run_times": ["search for the boundary's low forms, on the learned potential NEP89 (in LAMMPS) and the learned potential PET-MAD, 4 runs: 379 to 986 s each on 16 vCPUs (AMD EPYC, Intel Xeon).", "r²SCAN relaxation of the bulk, in our DFT code (1 atoms): 17 s on 16 vCPUs (AMD EPYC).", "r²SCAN relaxation of one form of the boundary, with single points of it and of the perfect crystal, in our DFT code, 5 runs (72 to 76 atoms): 20 to 25 s each on one H100.", "r²SCAN single points of the bicrystal and the perfect crystal, in our DFT code, 2 runs (72 to 74 atoms): 71 s each on one H100.", "search for the weakest cut, on the learned potential PET-MAD, 2 runs (72 atoms): 64 to 103 s each on 16 vCPUs (AMD EPYC).", "r²SCAN relaxation and single point of the cleaved cell, in our DFT code, 5 runs (40 to 72 atoms): 35 to 39 s each on one H100.", "PBEsol relaxation of the bulk, in our DFT code (1 atoms): 20 s on 16 vCPUs (AMD EPYC).", "PBEsol single points of the bicrystal and the perfect crystal, in our DFT code (72 atoms): 55 s on one H100.", "PBEsol single point of the cleaved cell, in our DFT code (72 atoms): 21 s on one H100.", "RPBE relaxation of the bulk, in our DFT code (1 atoms): 13 s on 16 vCPUs (AMD EPYC).", "RPBE single points of the bicrystal and the perfect crystal, in our DFT code (72 atoms): 47 s on one H100.", "RPBE single point of the cleaved cell, in our DFT code (72 atoms): 21 s on one H100.", "search for the perfect crystal's weakest flat cut, on the learned potential PET-MAD (40 atoms): 23 s on 8 vCPUs (AMD EPYC)."]}